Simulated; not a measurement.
{"formula": "Rb2RhF6", "space_group": "P-3m1", "property": "phonon spectrum", "method": {"name": "harmonic phonons by finite displacements in r²SCAN", "program": "The DFT code for the forces and phonopy 4.13 for the interpolation, with our own scripts for the force constants and sums", "known_error": "In our tests of r²SCAN on magnetic insulators, mostly with a U, the highest optical frequency at Γ, without any longitudinal shift, was typically 1% from the measured one and at worst 35% (17 crystals), and the entropy, which lacks the spins' part, up to 22% too low (4)."}, "notes": ["The force constants are from frozen waves at 4 distinct wavevectors, on a superlattice that is at least 9 Å across.", "The LO–TO splitting is from Born charges and ε∞ found by perturbation theory with PBEsol+U, on the crystal as relaxed in PBEsol+U, with a U of 3.5 eV on Rh, so the longitudinal modes and the highest frequency are less sure than the rest.", "The optical frequencies at Γ are without the shift of the longitudinal modes.", "On a superlattice under 10 Å across the displacements may be off by 5% or more, since it has few of the long waves on which they rest.", "The sums over the modes are given whether or not the crystal survives to each temperature, and leave out anharmonicity, thermal expansion and the spins' part.", "An instability between the calculated wavevectors could be missed, as could a weak one to a uniform strain.", "The Debye temperature is that of a Debye spectrum with the same mean frequency, and can lie far from the usual one, which rests on the sound waves.", "The dispersion's lines are in the reciprocal axes of the conventional cell, and run from Γ up to the wave that doubles the primitive cell. A point with * is interpolated, which is least sure for the lowest branches, and can make a real mode imaginary. At ζ = 0 the longitudinal modes have their shift for that direction. On a superlattice under 10 Å across, a low mode with * can be off by half or more, as one was in our test of HfVGe.", "The remaining notes are on the crystal's structure and ground state.", "r²SCAN can choose the wrong magnetic order, or give one to a crystal that really has none."], "caution": "The crystal's structure or ground state is in some doubt; see the notes after the results.", "values": {"has_imaginary_modes": false, "highest_frequency_cm-1": 626, "optical_frequencies_at_gamma_cm-1": [66, 66, 74, 81, 98, 98, 99, 102, 102, 214, 214, 233, 233, 234, 247, 265, 290, 290, 330, 330, 570, 577, 577, 577], "highest_longitudinal_frequency_at_gamma_cm-1": 625, "frequencies_at_zone_boundary_cm-1": {"M": [47, 54, 60, 66, 70, 83, 84, 98, 100, 107, 108, 114, 213, 218, 227, 231, 239, 241, 270, 289, 295, 295, 391, 553, 573, 578, 626], "A": [49, 49, 62, 62, 77, 88, 90, 90, 93, 100, 100, 109, 198, 198, 218, 240, 240, 261, 263, 295, 295, 381, 381, 569, 569, 576, 613], "L": [56, 63, 64, 72, 76, 82, 84, 93, 94, 103, 104, 123, 196, 202, 203, 229, 248, 256, 266, 294, 305, 365, 429, 569, 571, 576, 590]}, "dispersion_cm-1": {"(ζ, 0, 0)": {"ζ = 0": [0, 0, 0, 66, 66, 74, 81, 98, 98, 99, 102, 140, 214, 215, 233, 233, 234, 247, 265, 290, 294, 330, 330, 570, 577, 577, 625], "ζ = 1/4*": [27, 30, 54, 69, 71, 74, 79, 88, 99, 104, 109, 130, 214, 217, 231, 233, 237, 242, 267, 289, 295, 313, 361, 563, 575, 578, 626], "ζ = 1/2": [47, 54, 60, 66, 70, 83, 84, 98, 100, 107, 108, 114, 213, 218, 227, 231, 239, 241, 270, 289, 295, 295, 391, 553, 573, 578, 626]}, "(ζ, ζ, 0)": {"ζ = 0": [0, 0, 0, 66, 66, 74, 81, 98, 98, 99, 102, 140, 214, 215, 233, 233, 234, 247, 265, 290, 294, 330, 330, 570, 577, 577, 625], "ζ = 1/3*": [45, 61, 61, 68, 72, 72, 96, 96, 101, 101, 109, 114, 215, 215, 230, 235, 235, 238, 271, 292, 292, 344, 344, 552, 572, 605, 605], "ζ = 1/2": [47, 54, 60, 66, 70, 83, 84, 98, 100, 107, 108, 114, 213, 218, 227, 231, 239, 241, 270, 289, 295, 295, 391, 553, 573, 578, 626]}, "(0, 0, ζ)": {"ζ = 0": [0, 0, 0, 66, 66, 74, 98, 98, 99, 102, 102, 115, 214, 214, 233, 233, 234, 254, 265, 290, 290, 330, 330, 577, 577, 577, 614], "ζ = 1/4*": [29, 29, 51, 65, 65, 76, 94, 94, 102, 102, 104, 110, 205, 205, 224, 238, 238, 260, 263, 293, 293, 356, 356, 574, 574, 577, 613], "ζ = 1/2": [49, 49, 62, 62, 77, 88, 90, 90, 93, 100, 100, 109, 198, 198, 218, 240, 240, 261, 263, 295, 295, 381, 381, 569, 569, 576, 613]}}, "density_of_states": {"bin_width_cm-1": 40, "percent_of_modes": [2, 19, 23, 1, 1, 15, 10, 8, 2, 3, 1, 0, 0, 1, 12, 2]}, "mean_frequency_cm-1": 232, "mean_frequency_by_element_cm-1": {"Rb": 80, "Rh": 271, "F": 275}, "debye_temperature_of_the_mean_frequency_K": 444, "widest_gap_cm-1": 123, "branch_groups": [{"branches": 12, "range_cm-1": [0, 140], "kinetic_energy_percent": {"Rb": 50, "F": 38, "Rh": 13}}, {"branches": 7, "range_cm-1": [196, 271], "kinetic_energy_percent": {"F": 97}}, {"branches": 4, "range_cm-1": [289, 429], "kinetic_energy_percent": {"F": 91}}, {"branches": 4, "range_cm-1": [552, 626], "kinetic_energy_percent": {"F": 76, "Rh": 24}}], "zero_point_energy_meV_per_atom": 43.1, "vibrational_free_energy_meV_per_atom": {"50 K": 42, "100 K": 38, "200 K": 20, "298 K": -8, "600 K": -134, "1000 K": -359}, "vibrational_entropy_J_per_K_mol_atoms": {"50 K": 4.6, "100 K": 11.8, "200 K": 23.2, "298 K": 31.4, "600 K": 47.5, "1000 K": 60.0}, "isochoric_heat_capacity_J_per_K_mol_atoms": {"50 K": 7.6, "100 K": 13.4, "200 K": 19.3, "298 K": 21.8, "600 K": 24.0, "1000 K": 24.6}, "isochoric_specific_heat_at_298_K_J_per_g_K": 0.505, "mean_on_site_force_constant_N_per_m": {"Rb": 36, "Rh": 757, "F": 115}, "rms_displacement_along_one_axis_at_298_K_Å": {"Rb": 0.139, "Rh": 0.111, "F": 0.151}, "rms_displacement_along_one_axis_at_0_K_Å": {"Rb": 0.052, "Rh": 0.039, "F": 0.071}, "rms_displacement_by_axis_at_298_K_Å": {"Rb": {"c": 0.149, "perpendicular to c": 0.135}, "Rh": {"c": 0.117, "perpendicular to c": 0.107}, "F": {"c": 0.156, "perpendicular to c": 0.149}}}, "structure": {"cell": {"a": 5.913, "c": 4.778}, "sites": [["Rb", "2d", "1/3", "2/3", 0.2899], ["Rh", "1a", 0, 0, 0], ["F", "6i", 0.1562, 0.8438, 0.7771]], "relaxed_in": "r²SCAN", "starting_structure": "a calculated one from the Materials Project"}, "ground_state": {"method": "r²SCAN", "program": "dft", "energy_above_hull_meV_per_atom": 0, "magnetic_order": "antiferromagnetic"}, "notes_on_the_results": {"notes": ["The zone's boundary is listed only where a wave doubles the cell. The softest mode there has 44% of its kinetic energy on F, 41% on Rh and 15% on Rb, and moves the atoms mostly along c.", "The forces are those of its calculated antiferromagnetic order at 0 K.", "The remaining notes are on the crystal's structure and ground state.", "Learned potentials relaxed some other structures of this formula and put them higher, and DFT didn't calculate them, so one may still be lower.", "Without a U, the gap in r²SCAN of a compound with moments on an open d shell can be several times too narrow.", "The ground state leaves out spin–orbit coupling, which is strong on Rh, and can change or remove the moments, and with them the order and any gap."]}, "run_times": {"this_property": ["r²SCAN single point, 32 runs (spin-polarised): from 16 s (18 atoms, 240 k-points) to 1.9 min (36 atoms, 120 k-points) on 16 vCPUs (AMD EPYC), summing to 38 min.", "PBEsol+U single point, 5 runs (18 atoms, spin-polarised): from 6 s (36 k-points, light settings) to 19 s (196 k-points) on 4 vCPUs (AMD EPYC), summing to 53 s.", "PBEsol+U search for the lowest filling of the orbitals, 2 runs (18 atoms, 9 k-points, spin-polarised, light settings): 3 to 23 s each on 4 vCPUs (AMD EPYC).", "PBEsol+U relaxation (18 atoms, 36 k-points, spin-polarised, 6 steps): 14 s on 4 vCPUs (AMD EPYC).", "PBEsol+U single point with band energies, 2 runs (18 atoms, 196 k-points, spin-polarised): 8 s (bands at 9 k-points) and 13 s (bands at 47 k-points) on 16 vCPUs (AMD EPYC).", "PBEsol+U DFPT permittivity and Born charges with their ground state (18 atoms, 108 k-points, further k-points of its own for the field's response, spin-polarised): 33 s on 16 vCPUs (AMD EPYC).", "phonopy, phonon spectrum and thermal properties from given force constants (9 atoms): 3 s on 4 vCPUs (Intel Xeon).", "phonopy, phonon density of states from given force constants (9 atoms): 2 s on 4 vCPUs (Intel Xeon).", "phonopy, phonon dispersion from given force constants (9 atoms): 1 s on 4 vCPUs (Intel Xeon).", "Together these used 11 vCPU-hours."]}}